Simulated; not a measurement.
{"formula": "Ga3AsS3", "space_group": "Cm", "property": "Seebeck coefficient against doping and temperature", "of": {"carriers": "holes"}, "method": {"name": "Boltzmann equation at a constant relaxation time, on r²SCAN's bands with spin–orbit coupling", "program": "The DFT code and BoltzTraP2 26.3.1", "known_error": "In our only tests with gaps over 1 eV in r²SCAN, on three oxides and TiCoSb, whose gaps reach 2.2 eV, it fell short of all 14 measured coefficients, typically by a third."}, "notes": ["BoltzTraP2 interpolated the bands from 513 k-points that symmetry leaves distinct, and misses further points near the edges by about 1 meV.", "Each mass is that of one parabolic band with as many holes and the same conductivity or Seebeck coefficient.", "While one sign of carrier conducts, the coefficient depends on how the relaxation time changes with energy, and not on its length. The second set of values has scattering in proportion to the density of states, which in doped crystals missed measurements by more, nearly always falling short, and sometimes had the wrong sign.", "The highest power factor is sought among the dopings of 10¹⁷ to 10²¹ per cm³ that give the coefficient the carriers' own sign, and leave the Fermi level within 0.5 eV of the gap.", "Doping only moves the Fermi level in the static crystal's bands, which is crude at 10²¹ per cm³. Phonon drag and polarons are left out, and whether the crystal can be so doped or so heated isn't calculated.", "The remaining notes are on the crystal's structure and ground state.", "The gap in r²SCAN is typically 20 to 30% too narrow, by our tests."], "caution": "Some of these results are doubtful; see the notes after them.", "values": {"net_doping_per_cm3": [1e+18, 1e+19, 1e+20, 1e+21], "seebeck_coefficient_microvolt_per_K": {"300 K": [555, 358, 172, 35], "600 K": [636, 438, 242, 64], "900 K": [669, 475, 278, 87]}, "seebeck_coefficient_with_scattering_by_density_of_states_microvolt_per_K": {"300 K": [501, 305, 130, 27], "600 K": [596, 398, 208, 55], "900 K": [587, 447, 252, 80]}, "seebeck_coefficient_by_axis_microvolt_per_K": {"best conducting": {"300 K": [556, 359, 174, 37], "600 K": [638, 440, 245, 68], "900 K": [674, 479, 282, 91]}, "second": {"300 K": [546, 349, 163, 9], "600 K": [614, 416, 219, 22], "900 K": [634, 443, 244, 35]}, "third": {"300 K": [556, 358, 167, 23], "600 K": [626, 428, 232, 35], "900 K": [582, 456, 258, 48]}}, "conductivity_over_relaxation_time_1e18_per_ohm_m_s": {"300 K": [0.041, 0.41, 3.9, 31], "600 K": [0.037, 0.36, 3.6, 29], "900 K": [0.033, 0.33, 3.2, 27]}, "conductivity_over_relaxation_time_by_axis_1e18_per_ohm_m_s": {"best conducting": {"300 K": [0.11, 1.1, 10, 84], "600 K": [0.096, 0.96, 9.4, 79], "900 K": [0.088, 0.88, 8.6, 73]}, "second": {"300 K": [0.013, 0.13, 1.2, 6.7], "600 K": [0.011, 0.11, 1.0, 5.7], "900 K": [0.0085, 0.084, 0.81, 4.8]}, "third": {"300 K": [0.0034, 0.034, 0.32, 2.3], "600 K": [0.0029, 0.029, 0.28, 1.9], "900 K": [0.0026, 0.025, 0.24, 1.6]}}, "undoped_seebeck_coefficient_microvolt_per_K": {"900 K": -372}, "undoped_seebeck_coefficient_with_scattering_by_density_of_states_microvolt_per_K": {"900 K": -651}, "undoped_seebeck_coefficient_by_axis_microvolt_per_K": {"best conducting": {"900 K": -148}, "second": {"900 K": -763}, "third": {"900 K": -454}}, "undoped_conductivity_over_relaxation_time_1e18_per_ohm_m_s": {"900 K": 0.0041}, "undoped_conductivity_over_relaxation_time_by_axis_1e18_per_ohm_m_s": {"best conducting": {"900 K": 0.0071}, "second": {"900 K": 0.0038}, "third": {"900 K": 0.0014}}, "undoped_carriers_of_each_sign_per_cm3": {"900 K": 3e+16}, "fermi_level_below_the_valence_band_top_eV": {"300 K": [-0.1, -0.04, 0.03, 0.21], "600 K": [-0.26, -0.14, -0.01, 0.2], "900 K": [-0.44, -0.26, -0.07, 0.19]}, "conductivity_mass_in_electron_masses": {"300 K": [0.69, 0.7, 0.72, 0.91], "600 K": [0.77, 0.77, 0.79, 0.98], "900 K": [0.86, 0.86, 0.87, 1.1]}, "seebeck_mass_in_electron_masses": {"300 K": [1.6, 1.6, 1.6, 1.2], "600 K": [1.5, 1.5, 1.5, 1.1], "900 K": [1.3, 1.3, 1.3, 1.0]}, "highest_power_factor_over_relaxation_time_1e10_W_per_m_K2_s": {"300 K": 12, "600 K": 24, "900 K": 32}, "doping_at_that_power_factor_per_cm3": {"300 K": 1e+20, "600 K": 3e+20, "900 K": 3e+20}, "seebeck_coefficient_at_that_power_factor_microvolt_per_K": {"300 K": 148, "600 K": 168, "900 K": 178}, "gap_of_these_bands_eV": 1.21}, "structure": {"cell": {"a": 12.757, "b": 3.783, "c": 6.638, "beta": 99.28}, "sites": [["Ga", "2a", 0, 0, 0], ["Ga", "2a", 0.2238, 0, 0.7624], ["Ga", "2a", 0.4926, 0, 0.4969], ["As", "2a", 0.418, 0, 0.8096], ["S", "2a", 0.1756, 0, 0.0666], ["S", "2a", 0.6749, 0, 0.5527], ["S", "2a", 0.9311, 0, 0.3077]], "relaxed_in": "r²SCAN", "starting_structure": "a calculated one, made by putting other elements into a structure from the Materials Project or the Crystallography Open Database and relaxing it with the learned potential PET-OMat"}, "ground_state": {"method": "r²SCAN", "program": "dft", "energy_above_hull_meV_per_atom": 22, "magnetic_order": "none"}, "notes_on_the_results": {"notes": ["The bands have a gap of 1.21 eV, against a gap of 1.22 eV without spin–orbit coupling.", "Within 0.3 eV of their top, the valence bands have maxima at the zone-boundary point k = (1, 0, 0) (one valley). Here k is in the reciprocal axes of the conventional cell. Valleys with a barrier of under 15 meV between them count as one.", "At 900 K and light doping, the undoped crystal's own electrons and holes shrink the second set's values, which then hang on the gap.", "The undoped values hang on the gap, and the coefficient above all on the assumption that electrons and holes have the same relaxation time. At 900 K they hold only for a perfect crystal, since a real one's defects can outnumber so few carriers. At 300 and 600 K the gap is too wide for the sums to give them.", "The values without an axis are for grains of all orientations side by side. In so low a symmetry the axes are the conductivity's principal ones, which are found anew at each doping and temperature. It can conduct under 5% as well along the third as it does at best, so the coefficient there is of little use, and a few carriers of the other sign can set it."]}, "run_times": {"this_property": ["r²SCAN+SOC single point with band energies, 4 runs (7 atoms, 72 k-points): from 10 s (bands at 25 k-points) to 41 s (bands at 253 k-points) on 16 vCPUs, summing to 98 s.", "BoltzTraP2, band interpolation and Boltzmann transport (7 atoms, 14 bands, 513 irreducible k-points): 38 s on 4 vCPUs (AMD EPYC).", "BoltzTraP2, band interpolation and search for valleys (7 atoms, 14 bands, 513 irreducible k-points): 27 s on 4 vCPUs (AMD EPYC).", "Together these used 30 vCPU-minutes."]}}